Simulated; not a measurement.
{"title": "A matched pair for the selective deposition of Ru: Ru(EtCp)₂, with imidazole as the inhibitor, on Ru(0001) and on Si₃N₄", "precursor": "Ru(EtCp)₂ [bis(ethylcyclopentadienyl)ruthenium]", "inhibitor": "imidazole", "series": ["Selective deposition: Ru(EtCp)₂ [bis(ethylcyclopentadienyl)ruthenium], after each inhibitor, on two surfaces. The first is bare Ru(0001), and the second is amorphous Si₃N₄ with 4.3 NH₂ and 4.3 NH per nm²"], "method": "Plane-wave PAW DFT, on periodic slabs. Learned potentials quenched any glass and proposed the poses and paths, and r²SCAN+rVV10 refined the lowest, so it gives the structures, bond lengths and charges. The other functionals' energies are single points on those structures, with hybrids only where the slab has a gap. A lower pose or path may exist, and only a few sorts of first reaction were searched. On a layer those were up to three sorts at what is left of the surface, and one attack on the inhibitor.", "known_errors": "Such calculations failed our test of whether they predict a measured selectivity. A kinetic rule, which we fixed beforehand, turned their energies into a call of growth on one surface, on the other, or with no selectivity. It was right for 22 of 50 published cases (44%), where always saying “no selectivity” is right for 25. Of the 25 selective cases it got 6 and had 3 backwards, and it called 9 of the other 25 selective. Where all the functionals agreed it was right for 19 of 38. On 24 further cases it got 11, as does that same guess. This tests the slabs, the energies and that rule together, and says nothing of any one energy's accuracy. The simpler comparisons of rates that are given here weren't tested themselves, and neither they nor the methods' agreement should be read as a forecast of whether or where a film grows. Each surface is one small, ideal patch, which is taken to stay as it is. A rate is that of the most reactive site that was found, however scarce, so a face with few such sites can seem as reactive as one with many. Steps, grain boundaries, dirt, later reactions, the precursor's decomposition in the gas and the growth of nuclei are left out, so a ratio of first steps' rates isn't a film's selectivity. This method's transition states missed our check against measurements: r²SCAN+rVV10 put 18 of 19, mostly of small molecules on silicon and metals, lower against the gas than experiments do, and was off by 0.38 eV on average (76% of their mean size, or 3.7 decades in a rate at 250 °C), and rev-vdW-DF2 by 0.30 eV (59%). A second check judged r²SCAN+rVV10's mean errors by pass marks that we fixed beforehand. Its measurements are mostly of small molecules, and its desorptions mostly of weakly bound ones, near 200 K. The 55 free-energy barriers to desorption from metals were 22% off, mostly too high, which passes, but is no better than guessing one value for all (rev-vdW-DF2 was 30% off, mostly too low, and misses). Without Au and Ag r²SCAN+rVV10's error is 32%, which would miss. The 31 on bare oxides and graphite were 18% off, which passes (rev-vdW-DF2 was 29% off, and misses). The 20 prefactors of desorption were 1.5 decades off, mostly too high, which only just passes, but is no better than guessing one value for all. The 16 free-energy barriers to a first reaction on metals were 26% off, mostly too low, which misses (rev-vdW-DF2 was 26% off, mostly too low, and misses). The 14 free-energy barriers to a layer's decomposition on metals were 51% off, mostly too high, which misses, and is no better than guessing one value for all (rev-vdW-DF2 was 50% off, and misses). The worst was four times too high, in a perfect layer that left its fragments no free site, and 3 more layers gave no value. The 10 chances that a precursor reacts at a collision were 4.2 decades off, too high in 8, which misses, and is no better than guessing one value for all (rev-vdW-DF2 was 4.0 decades off, too high in 8, and misses). About half of those references are our estimates from the dose that saturates a face, whereas the calculation is for its best site. The 12 chances that H₂ or CH₄ reacts at a collision with a metal were 1.6 decades off, too high in 12, which passes (rev-vdW-DF2 was 1.0 decades off, too high in 10, and passes). The 43 full layers' densities were 27% off, which misses. On metals the outcome was right for 42 of 43 molecules that react on heating, and 18 of 27 that leave whole, which misses. Another 5 of its slowest cases hadn't ended. No rate was checked for a precursor of Mo, Ru or Hf, on a native oxide, or for any precursor on a layer. The Si₃N₄ slab isn't in its lowest form. The values here count from the slab as it was prepared, unless they say otherwise.", "definitions": "Energies are electronic ones, in eV, with no zero-point term. A binding energy, a top and a reaction energy count from the surface and the molecule apart, and are negative where they lie lower. A reaction's top is its highest saddle, or what stands in for one, and its products may lie higher still. Its barrier is that top above the whole molecule's bound state, as it's given. No barrier was searched between that state and the gas or a path's start, so the desorption barrier is taken as the binding's size. A reaction's values are those of the site where its path was followed, and its product may lie lower at another. A table of the fastest reaction's rates takes each method's own fastest at each temperature. But on a layer each reaction's way in from the gas was followed too, and gives the top where it's the harder step. A star marks what is bound to the surface, and ·H a molecule or ligand that has taken up a hydrogen.", "rates": {"about": "Rates are by transition-state theory, from each named method's energies on r²SCAN+rVV10's structures, with a value for each temperature. The spread is the range of the methods' logarithms. rev-vdW-DF2 and optB88-vdW are close kin, so their agreement shows little. Gases are ideal, with their translation, rigid rotation, symmetry number and spin. Calculated vibrations are r²SCAN+rVV10's harmonic ones, of the whole molecule and of the surface's light atoms that it engages. A small imaginary one counts as real, and any under 50 cm⁻¹ is raised to that. Estimated vibrations come from a rule of ours, which turns a gas's rigid motions into soft vibrations and is fitted to calculated ones, so their prefactors are only typical ones. On 919 calculated states, most of them outside that fit, it misses the free energy's thermal part by 12% on average (about 13-fold in a rate at 280 °C), and by far more with bulky ligands, so it's shifted to match a like calculated state where there is one. For a bulky precursor that is bonded or reacting on an insulator's layer, that shift instead comes from fits of ours to how tightly its structure is held, made on about 4,000 calculated states. With each face left out in turn, they miss those states' thermal part by 5% on average (about threefold in a rate at 250 °C). They're less sure in the most crowded states, and at a top that is no saddle. On a conductor's layer the same fits are used, and are less sure, since they were made on insulators. They're corrected there by half of their mean miss on the clean face, for that precursor or else for others. Every site is taken to cover 0.2 nm², to match the calculated one, to ignore its neighbours and to trap each molecule that strikes it while it's empty. Desorption follows from that by detailed balance. “At once” marks a constant over kT/h, about 10¹³ s⁻¹, where this theory fails and no spread is given. A reaction's rate is how fast an unreacted site is converted for good, if that were its only reaction. A product can fall back until its by-product leaves, or until a further step uses it up, which is assumed to take a second. Only the time that a site spends unreacted is counted, so a rate can exceed that step's. An H atom that splits off an arriving molecule on a metal is assumed not to return. The rate includes the wait for a molecule, so it can't exceed the collisions, and methods that all reach that limit may still differ on the barrier. Tunnelling, other conformers and a weakly bound molecule's free gliding are left out, so the spread isn't the whole error. These are single steps on an ideal face, and not rates of growth.", "celsius": [150, 250, 350], "pressures_Pa": {"precursor": 10, "inhibitor": 100}}, "surfaces": {"Ru(0001)": {"is": "bare Ru(0001)", "work_function_eV": {"r²SCAN+rVV10": 5.15}}, "Si₃N₄": {"is": "amorphous Si₃N₄ with 4.3 NH₂ and 4.3 NH per nm²", "note": "This is one patch of 1.2 nm² of one glass, whose sites differ from each other and from other patches'. Its top has tetrahedra that share an edge, which may be unusually reactive.", "slab's_band_edges_from_the_vacuum_eV": {"r²SCAN+rVV10": {"highest_filled": -4.53, "lowest_empty": -0.76}, "HSE06-D3(BJ)": {"highest_filled": -5.15, "lowest_empty": -0.75}}}}, "precursor_on_the_clean_surfaces": {"Ru(0001)": {"cell": "1.01 nm², 64 atoms before the gas, 3×3 k-points and 510 eV", "doubts": ["Some of these results are doubtful; see the notes after them."], "whole_molecule": {"held_by": "3 bonds between its Ru and the face's Ru and 5 bonds between its C and the face's Ru", "shortest_distances_Å": {"its Ru to the face's Ru": 2.56, "its C to the face's Ru": 2.14}, "its_most_stretched_bond": "Ru–C, by 114%", "bader_charge_of_the_bound_molecule_e": -0.38, "binding_energy_eV": {"r²SCAN+rVV10": -3.15, "rev-vdW-DF2": -2.7, "optB88-vdW": -2.62, "spread": "0.53 eV (17%)"}, "vibrations": "calculated", "desorption": {"log10_prefactor_per_second_at_250_C": 18.1, "log10_rate_constant_per_second": {"r²SCAN+rVV10": [-20.3, -13.0, -8.0], "rev-vdW-DF2": [-15.0, -8.6, -4.3], "optB88-vdW": [-14.0, -7.9, -3.7], "spread": [6.3, 5.1, 4.3]}}}, "fastest_reaction_by_r²SCAN+rVV10_at_250_C": {"equation": "Ru(EtCp)₂ → C₁₄H₁₇Ru* + H*, by C–H scission", "doubts": ["Its top is the highest structure on the lowest way through all that DFT's search calculated, and may be no true saddle.", "Some of these results are doubtful; see the notes after them."], "sort": "scission of one of its C–H bonds", "lengths_at_its_top_Å": {"C–H, parting": 1.44}, "bader_charge_of_the_gas's_atoms_at_its_end_e": -0.59, "barrier_eV": {"r²SCAN+rVV10": 0.21, "rev-vdW-DF2": 0.18, "optB88-vdW": 0.22, "spread": "0.04 eV (19%)"}, "reaction_energy_eV": {"r²SCAN+rVV10": -3.94, "rev-vdW-DF2": -3.44, "optB88-vdW": -3.31, "spread": "0.63 eV (16%)"}, "vibrations": "calculated", "log10_prefactor_per_second_at_250_C": 13.0, "notes_on_the_results": {"doubts": ["An approximate top stands in for its transition state, so its rate is rough.", "On its path the molecule comes near its periodic image, so the values include that contact."]}}, "log10_rate_of_the_fastest_reaction_per_site_per_second": {"r²SCAN+rVV10": [4.2, 4.1, 4.1], "rev-vdW-DF2": [4.2, 4.1, 4.1], "optB88-vdW": [4.2, 4.1, 4.1], "spread": [0.0, 0.0, 0.0]}, "other_reactions": [{"equation": "Ru(EtCp)₂ → Ru(EtCp)* + EtCp*", "no_result": "DFT followed it, but its top, its product or its rate was unsound, so its values are left out. As calculated it wasn't clearly faster than those that are given, though it might be."}], "notes_on_the_results": {"doubts": ["The bound molecule comes within 2.3 Å of its periodic image, so its energy includes that contact.", "The bound molecule has a bond far longer than in the gas (Ru–C, by 114%), so it's only loosely called whole. Its binding, and the barriers that count from it, are those of a molecule that has already opened or partly come apart."]}}, "Si₃N₄": {"cell": "1.16 nm², 105 atoms before the gas, 1×1 k-points and 510 eV", "doubts": ["Some of these results are doubtful; see the notes after them."], "whole_molecule": {"held_by": "no bond or hydrogen bond, going by distances", "shortest_distances_Å": {"its H to the face's Si": 2.65}, "bader_charge_of_the_bound_molecule_e": -0.01, "binding_energy_eV": {"r²SCAN+rVV10": -0.91, "rev-vdW-DF2": -0.8, "optB88-vdW": -1.08, "HSE06-D3(BJ)": -1.05, "ωB97M-V": -1.04, "spread": "0.28 eV (31%)"}, "vibrations": "calculated", "desorption": {"log10_prefactor_per_second_at_250_C": 17.6, "log10_rate_constant_per_second": {"r²SCAN+rVV10": [8.0, 9.8, 11.0], "rev-vdW-DF2": [9.3, 10.9, 12.0], "optB88-vdW": [6.0, 8.2, 9.7], "HSE06-D3(BJ)": [6.3, 8.5, 9.9], "ωB97M-V": [6.5, 8.6, 10.0], "spread": [3.3, 2.7, 2.3]}}}, "fastest_reaction_by_r²SCAN+rVV10_at_250_C": {"equation": "N–H* + Ru(EtCp)₂ → N–Ru(EtCp)* + EtCpH", "doubts": ["Some of these results are doubtful; see the notes after them."], "sort": "exchange of its EtCp with the face's N–H", "lengths_at_its_top_Å": {"N–H, parting": 1.43, "H–C, forming": 1.29, "Ru–N, forming": 2.11}, "barrier_eV": {"r²SCAN+rVV10": 2.53, "rev-vdW-DF2": 2.42, "optB88-vdW": 2.37, "HSE06-D3(BJ)": 2.73, "ωB97M-V": 3.03, "spread": "0.66 eV (26%)"}, "reaction_energy_with_the_by_product_in_the_gas_eV": {"r²SCAN+rVV10": 1.74, "rev-vdW-DF2": 1.67, "optB88-vdW": 1.47, "HSE06-D3(BJ)": 1.69, "ωB97M-V": 1.82, "spread": "0.35 eV (20%)"}, "desorption_barrier_of_the_by_product_eV": {"r²SCAN+rVV10": 0.66, "rev-vdW-DF2": 0.56, "optB88-vdW": 0.74, "HSE06-D3(BJ)": 0.54, "ωB97M-V": 0.48, "spread": "0.26 eV (39%)"}, "vibrations": "calculated", "log10_prefactor_per_second_at_250_C": 12.3, "notes_on_the_results": {"doubts": ["A stretch of its way has no located saddle, and a higher one may lie there.", "A path with a saddle 0.18 eV lower was passed over, for its poorer product or its other stages."]}}, "log10_rate_of_the_fastest_reaction_per_site_per_second": {"r²SCAN+rVV10": [-20.0, -16.4, -14.0], "rev-vdW-DF2": [-20.1, -16.5, -14.1], "optB88-vdW": [-16.2, -13.4, -11.4], "HSE06-D3(BJ)": [-20.8, -17.1, -14.5], "ωB97M-V": [-24.4, -20.1, -17.0], "spread": [8.2, 6.7, 5.6]}, "notes_on_the_results": {"doubts": ["The bound molecule comes within 2.7 Å of its periodic image, so its energy includes that contact."]}}}, "inhibitor_on_the_clean_surfaces": {"Ru(0001)": {"cell": "1.01 nm², 64 atoms before the gas, 3×3 k-points and 510 eV", "whole_molecule": {"held_by": "3 bonds between its C and the face's Ru and 2 bonds between its N and the face's Ru", "shortest_distances_Å": {"its C to the face's Ru": 2.16, "its N to the face's Ru": 2.14}, "its_most_stretched_bond": "N–C, by 6%", "bader_charge_of_the_bound_molecule_e": -0.42, "binding_energy_eV": {"r²SCAN+rVV10": -2.03, "rev-vdW-DF2": -1.7, "optB88-vdW": -1.55, "spread": "0.48 eV (24%)"}, "vibrations": "calculated", "desorption": {"log10_prefactor_per_second_at_250_C": 18.6, "log10_rate_constant_per_second": {"r²SCAN+rVV10": [-5.2, -0.7, 2.4], "rev-vdW-DF2": [-1.3, 2.6, 5.1], "optB88-vdW": [0.5, 4.0, 6.3], "spread": [5.7, 4.7, 3.9]}}}, "fastest_reaction_by_r²SCAN+rVV10_at_250_C": {"equation": "imidazole → C₃H₃N₂* + H*, by C–H scission", "doubts": ["Some of these results are doubtful; see the notes after them."], "sort": "scission of one of its C–H bonds", "lengths_at_its_top_Å": {"C–H, parting": 1.48}, "bader_charge_of_the_gas's_atoms_at_its_end_e": -0.61, "vibrations": "calculated", "log10_prefactor_per_second_at_250_C": 13.9, "notes_on_the_results": {"doubts": ["By r²SCAN+rVV10 at 250 °C its H could return within a second, so its rate holds only if that H is carried off.", "Another proposed path, which might be lower, came to nothing in DFT."]}}, "log10_rate_of_the_fastest_reaction_per_site_per_second": {"r²SCAN+rVV10": [5.5, 5.4, 5.4], "rev-vdW-DF2": [5.5, 5.4, 5.4], "optB88-vdW": [5.5, 5.4, 5.4], "spread": [0.0, 0.0, 0.0]}, "other_reactions": [{"equation": "imidazole → N₂C₃H₃* + H*, by N–H scission"}]}, "Si₃N₄": {"cell": "1.16 nm², 105 atoms before the gas, 1×1 k-points and 510 eV", "whole_molecule": {"held_by": "1 hydrogen bond between its H and the face's N and 3 hydrogen bonds between its N and the face's H", "shortest_distances_Å": {"its H to the face's N": 2.04, "its N to the face's H": 2.25}, "bader_charge_of_the_bound_molecule_e": -0.02, "binding_energy_eV": {"r²SCAN+rVV10": -0.96, "rev-vdW-DF2": -0.9, "optB88-vdW": -1.0, "HSE06-D3(BJ)": -1.03, "ωB97M-V": -0.96, "spread": "0.13 eV (14%)"}, "vibrations": "calculated", "desorption": {"log10_prefactor_per_second_at_250_C": 17.1, "log10_rate_constant_per_second": {"r²SCAN+rVV10": [7.0, 9.0, 10.3], "rev-vdW-DF2": [7.8, 9.6, 10.8], "optB88-vdW": [6.6, 8.7, 10.0], "HSE06-D3(BJ)": [6.2, 8.3, 9.7], "ωB97M-V": [7.1, 9.1, 10.3], "spread": [1.6, 1.3, 1.1]}}}, "fastest_reaction_by_r²SCAN+rVV10_at_250_C": {"equation": "imidazole → N₂C₃H₃* + H*, by N–H scission, opening one of the face's Si–N bonds", "doubts": ["Some of these results are doubtful; see the notes after them."], "sort": "scission of its N–H bond", "lengths_at_its_top_Å": {"N–H, parting": 1.47, "N–Si, parting": 1.84, "H–N, forming": 1.19, "N–Si, forming": 3.14}, "bader_charge_of_the_gas's_atoms_at_its_end_e": -0.48, "vibrations": "calculated", "log10_prefactor_per_second_at_250_C": 12.5, "notes_on_the_results": {"doubts": ["By r²SCAN+rVV10 at 250 °C its product mostly falls back, so its rate rests on the assumed further step, and would be higher if that is quicker.", "Its reaction energy is that of a lower form of the product, to which no way was calculated."]}}, "log10_rate_of_the_fastest_reaction_per_site_per_second": {"r²SCAN+rVV10": [-3.5, -5.1, -6.2], "rev-vdW-DF2": [-5.2, -6.5, -6.4], "optB88-vdW": [-3.7, -5.3, -5.5], "HSE06-D3(BJ)": [-3.8, -5.3, -6.0], "ωB97M-V": [-3.5, -5.1, -6.0], "spread": [1.7, 1.4, 0.9]}, "other_reactions": [{"equation": "NH₂* + imidazole → N₂C₃H₃* + NH₃", "r²SCAN+rVV10": {"reaction_energy_with_the_by_product_in_the_gas_eV": -0.41}}]}}, "inhibitor_layers": {"Ru(0001)": {"form": "a layer of C₃H₃N₂ from imidazole, held by N–Ru and C–Ru bonds (imidazole → C₃H₃N₂* + ½ H₂)", "molecules_in_the_cell": 7, "molecules_per_nm2": 4.4, "height_Å": 3.5, "bonds_to_the_face": {"C–Ru": {"for_each_molecule": 2.4, "mean_Å": 2.39}, "N–Ru": {"for_each_molecule": 1.6, "mean_Å": 2.18}}, "share_of_the_face_hidden_from_above": 0.97, "widest_opening_from_above_Å": 0.8, "widest_opening_with_one_missing_Å": 3.0, "energy_of_adding_the_first_eV": {"r²SCAN+rVV10": -1.72, "rev-vdW-DF2": -1.44, "optB88-vdW": -1.35, "spread": "0.37 eV (22%)"}}, "Si₃N₄": {"form": "a layer of C₃H₃N₂ and H from imidazole, held by N–Si bonds, in which each molecule has opened one of the face's own bonds (imidazole → C₃H₃N₂* + H*)", "doubts": ["Some of these results are doubtful; see the notes after them."], "molecules_in_the_cell": 2, "molecules_per_nm2": 1.7, "height_Å": 3.6, "bonds_to_the_face": {"N–Si": {"for_each_molecule": 1.0, "mean_Å": 1.77}}, "share_of_the_face_hidden_from_above": 0.4, "widest_opening_from_above_Å": 6.1, "widest_opening_with_one_missing_Å": 8.6, "face's_protons_left_in_the_cell": {"N–H": 17}, "energy_of_adding_the_first_eV": {"r²SCAN+rVV10": -1.41, "rev-vdW-DF2": -1.15, "optB88-vdW": -1.32, "HSE06-D3(BJ)": -1.42, "ωB97M-V": -1.43, "spread": "0.28 eV (20%)"}, "notes_on_the_results": {"doubts": ["By r²SCAN+rVV10 this form wouldn't be taken up in 100 s at 100 Pa and then stay for a second, between 100 and 300 °C, so the layer may not form.", "The layer that we call full hides 40% of the face, not counting the face's own groups, and has an opening 6.1 Å wide. One more molecule can be added, and only our criterion on its energy stops the layer there.", "Its first molecule's energy is -1.41 eV in r²SCAN+rVV10, where the separate calculation of its reactions on the clean face gave -0.79, at another site or in another pose or cell."]}}}, "precursor_on_a_full_layer": {"Ru(0001)": {"cell": "1.57 nm², with 156 atoms in the slab and its layer, 2×2 k-points and a cutoff of 510 eV", "doubts": ["Some of these results are doubtful; see the notes after them."], "not_searched": ["The clean face's reaction Ru(EtCp)₂ → Ru(EtCp)* + EtCp* wasn't searched here.", "The products of an attack at the N that anchors the inhibitor, with a ligand going to the face's Ru didn't keep their bonds as DFT relaxed them."], "whole_molecule": {"held_by": "no bond or hydrogen bond, going by distances", "shortest_distances_Å": {"its H to an inhibitor's N": 2.43}, "height_of_its_Ru_above_the_undisturbed_layer's_highest_heavy_atom_Å": 2.1, "bader_charge_of_the_bound_molecule_e": 0.01, "binding_energy_eV": {"r²SCAN+rVV10": -0.89, "rev-vdW-DF2": -0.76, "optB88-vdW": -1.03, "spread": "0.27 eV (30%)"}, "vibrations": "estimated", "desorption": {"log10_prefactor_per_second_at_250_C": 18.2, "log10_rate_constant_per_second": {"r²SCAN+rVV10": [9.0, 10.8, 12.0], "rev-vdW-DF2": [10.5, 12.0, 13.0], "optB88-vdW": [7.3, 9.4, 10.8], "spread": [3.2, 2.6, 2.2]}}}, "fastest_reaction_by_r²SCAN+rVV10_at_250_C": {"equation": "Ru(EtCp)₂ → C₁₄H₁₇Ru* + H*, by C–H scission", "doubts": ["Some of these results are doubtful; see the notes after them."], "sort": "scission of one of its C–H bonds", "lengths_at_its_top_Å": {"C–H, parting": 1.5}, "barrier_eV": {"r²SCAN+rVV10": 2.41, "rev-vdW-DF2": 2.26, "optB88-vdW": 2.15, "spread": "0.26 eV (11%)"}, "top_eV": {"r²SCAN+rVV10": 1.52, "rev-vdW-DF2": 1.5, "optB88-vdW": 1.12, "spread": "0.40 eV (26%)"}, "reaction_energy_eV": {"r²SCAN+rVV10": 0.99, "rev-vdW-DF2": 1.04, "optB88-vdW": 0.66, "spread": "0.38 eV (38%)"}, "vibrations": "estimated", "log10_prefactor_per_second_at_250_C": 11.6, "notes_on_the_results": {"doubts": ["By r²SCAN+rVV10 at 250 °C its H could return within a second, so its rate holds only if that H is carried off.", "The search moved inhibitors by up to 3.0 Å across the face, and the energies include that. No barrier to those moves was calculated, so the layer may block more than this shows."]}}, "log10_rate_of_the_fastest_reaction_per_site_per_second": {"r²SCAN+rVV10": [-19.5, -16.3, -14.1], "rev-vdW-DF2": [-19.3, -16.1, -14.0], "optB88-vdW": [-14.8, -12.5, -10.9], "spread": [4.7, 3.8, 3.2]}, "notes_on_the_results": {"doubts": ["The search took the layer to a lower form. Relaxed alone in r²SCAN+rVV10, it lies 0.11 eV lower for the bound precursor, and that energy counts from it. No barrier to the layer's change was calculated."]}}, "Si₃N₄": "It wasn't calculated, since this layer isn't shown to stay at any of these temperatures, by any of the methods."}, "precursor_on_a_layer_with_one_molecule_missing": {"Ru(0001)": {"cell": "1.57 nm², with 148 atoms in the slab and its layer, 2×2 k-points and a cutoff of 510 eV", "doubts": ["Some of these results are doubtful; see the notes after them."], "not_searched": ["The clean face's reaction Ru(EtCp)₂ → Ru(EtCp)* + EtCp* wasn't searched here.", "The products of an attack at the N that anchors the inhibitor, with a ligand going to the face's Ru didn't keep their bonds as DFT relaxed them."], "whole_molecule": {"held_by": "no bond or hydrogen bond, going by distances", "shortest_distances_Å": {"its H to the face's Ru": 2.53}, "height_of_its_Ru_above_the_undisturbed_layer's_highest_heavy_atom_Å": 1.0, "bader_charge_of_the_bound_molecule_e": 0.05, "binding_energy_eV": {"r²SCAN+rVV10": -1.04, "rev-vdW-DF2": -0.85, "optB88-vdW": -1.17, "spread": "0.32 eV (31%)"}, "vibrations": "estimated", "desorption": {"log10_prefactor_per_second_at_250_C": 18.2, "log10_rate_constant_per_second": {"r²SCAN+rVV10": [7.2, 9.3, 10.7], "rev-vdW-DF2": [9.4, 11.1, 12.3], "optB88-vdW": [5.6, 8.1, 9.7], "spread": [3.8, 3.0, 2.6]}}}, "fastest_reaction_by_r²SCAN+rVV10_at_250_C": {"equation": "Ru(EtCp)₂ → C₁₄H₁₇Ru* + H*, by C–H scission", "doubts": ["Some of these results are doubtful; see the notes after them."], "sort": "scission of one of its C–H bonds", "lengths_at_its_top_Å": {"C–H, parting": 1.69}, "barrier_eV": {"r²SCAN+rVV10": 0.67, "rev-vdW-DF2": 0.79, "optB88-vdW": 0.95, "spread": "0.28 eV (42%)"}, "top_eV": {"r²SCAN+rVV10": -0.38, "rev-vdW-DF2": -0.06, "optB88-vdW": -0.22, "spread": "0.32 eV (84%)"}, "reaction_energy_eV": {"r²SCAN+rVV10": -0.44, "rev-vdW-DF2": -0.1, "optB88-vdW": -0.27, "spread": "0.34 eV (77%)"}, "vibrations": "estimated", "log10_prefactor_per_second_at_250_C": 12.2, "notes_on_the_results": {"doubts": ["By r²SCAN+rVV10 at 250 °C its H could return within a second, so its rate holds only if that H is carried off."]}}, "log10_rate_of_the_fastest_reaction_per_site_per_second": {"r²SCAN+rVV10": [3.5, 2.5, 1.8], "rev-vdW-DF2": [-0.2, -0.6, -0.8], "optB88-vdW": [1.7, 1.0, 0.5], "spread": [3.7, 3.1, 2.6]}, "notes_on_the_results": {"doubts": ["The search took the layer to a lower form. Relaxed alone in r²SCAN+rVV10, it lies 0.14 eV lower for the bound precursor, and that energy counts from it. No barrier to the layer's change was calculated."]}}, "Si₃N₄": "It wasn't calculated, since this layer isn't shown to stay at any of these temperatures, by any of the methods."}, "comparison": {"about": "These are calculated steps on ideal slabs, and no forecast of whether or where a film grows, even where the methods agree. A rule that we built on such steps called 22 of 50 published cases of selective deposition rightly (44%), where always saying “no selectivity” gets 25. What follows comes from the same states as the rates above. The precursor's uptake is how often an empty site gains it for at least a second. Where the bound molecule stays that long, every collision is assumed to count, less any that a calculated saddle before that state turns back. Otherwise it's the collisions times the chance of its likeliest reaction that leaves its central atom there. It has a range where a product can fall back or carry that atom off, or where the whole molecule, if it ignored its neighbours, would fill most sites but leaves within a second, as the further step that uses that state up takes a second or no time. Where r²SCAN+rVV10 has a by-product leave within that second, its calculated exit is the further step, and gives no range. By our own criterion the inhibitor stays where a lone molecule takes the layer's form within 100 s at 100 Pa, and then can't return to the gas within a second. A form that loses an H to a metal, or an acidic one to a bare metallic nitride's N or a metal's adsorbed O (whose hop to the metal is assumed), stays instead unless it's over 0.2 eV uphill in free energy, with that H adsorbed or gone as H₂ at 0.1 Pa, and always where we lack the H's energy. The layer is then taken to be complete, unless heat removes one of its molecules, or takes one over the top of a scission on a metal (other than a β hydrogen's), within a second, which may only thin it, and the precursor then has no rate. Nor has it where a form that wouldn't last crosses such a top, or loses one of two fragments other than H, sooner than it returns to the gas. Otherwise, where no form stays the surface is taken to be clean, though a few molecules may still break there, and where only another form does, whose layer wasn't calculated, the precursor has no rate. A layer is full by our own cut-off on what a further molecule gains, and a missing molecule's site is as it was before the inhibitor came. Further bonds, cross-links and reactions of a molecule's leftover ligands are left out, and only a few sorts of loss were searched. A form that has given off a by-product is assumed not to return, though on a hydroxylated oxide it might, by taking a neighbouring OH's proton.", "the_inhibitor's_fate": {"Ru(0001)": {"note": "These leave out its decomposition, which has no calculated rate.", "r²SCAN+rVV10": ["stays unless it decomposes", "stays unless it decomposes", "stays unless it decomposes"], "rev-vdW-DF2": ["stays unless it decomposes", "stays but may not fill its layer", "stays but may not fill its layer"], "optB88-vdW": ["stays unless it decomposes", "stays but may not fill its layer", "stays but may not fill its layer"]}, "Si₃N₄": {"r²SCAN+rVV10": ["has no known fate (its layer's energies and a lone molecule's disagree)", "has no known fate (its layer's energies and a lone molecule's disagree)", "doesn't stay"], "rev-vdW-DF2": ["has no known fate (its layer's energies and a lone molecule's disagree)", "doesn't stay by the paths that were found", "doesn't stay"], "optB88-vdW": ["has no known fate (its layer's energies and a lone molecule's disagree)", "doesn't stay by the paths that were found", "doesn't stay"], "HSE06-D3(BJ)": ["has no known fate (its layer's energies and a lone molecule's disagree)", "has no known fate (its layer's energies and a lone molecule's disagree)", "doesn't stay"], "ωB97M-V": ["has no known fate (its layer's energies and a lone molecule's disagree)", "has no known fate (its layer's energies and a lone molecule's disagree)", "doesn't stay"]}}, "log10_of_the_precursor's_uptake_on_Ru(0001)_over_that_on_Si₃N₄": {"without the inhibitor": {"r²SCAN+rVV10": [24.2, 20.6, 18.1], "rev-vdW-DF2": [24.3, 20.7, 18.2], "optB88-vdW": [20.4, 17.5, 15.5], "spread": [3.9, 3.2, 2.7]}}, "at_250_C": {"the inhibitor": "By r²SCAN+rVV10, on Ru(0001) the inhibitor stays unless it decomposes, and on Si₃N₄ it has no known fate (its layer's energies and a lone molecule's disagree). On Ru(0001) the layer's form comes from scission of its N–H bond, but a lone molecule mostly reacts by scission of one of its C–H bonds, from which no way to that form was calculated. On Ru(0001) no rate is given for the layer's loss by heat or H₂. By rev-vdW-DF2 and optB88-vdW, on Si₃N₄ it doesn't stay by the paths that were found. The film's own surface is like Ru(0001), so in this model further doses of the inhibitor would fare on the film as they do there.", "without the inhibitor": "By r²SCAN+rVV10, on Ru(0001) the precursor binds by 3.2 eV and stays, and is assumed to be taken up at every collision, which is an upper limit, as any barrier on its way in is left out. On Ru(0001) its bound state already has a bond far longer than in the gas, and so is partly reacted. On Si₃N₄ the precursor is taken up by reacting (N–H* + Ru(EtCp)₂ → N–Ru(EtCp)* + EtCpH), at under 10^-10 s⁻¹. On Si₃N₄ part of that reaction's way has no calculated top, so the rate may be too high. On Si₃N₄ that reaction may have an easier way than the one that is given, so the rate may be too low. Its calculated uptake is at least tenfold faster on Ru(0001) by all 3 methods."}}}